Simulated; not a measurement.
{"formula": "La2MnIr2", "space_group": "Immm", "property": "orbital make-up of the electronic states", "method": {"name": "r²SCAN, with Löwdin's projections of the states", "program": "our DFT code", "known_error": "In our tests on 61 crystals, our DFT code and VASP agreed within 0.05 eV on a centre and 1 point on a share nine times in ten, but another choice of orbitals often changes a share by 10 to 60% of itself, and typically moves a centre by 0.1 eV, or by 0.3 for an early metal's d and 0.7 for a metal's p."}, "notes": ["Our DFT code projects the states on free atoms' orbitals, made orthogonal by Löwdin's method, and our own script averages over energy, so counts and shares are approximate.", "A shell's centre is the mean energy of the middle 80% of its filled states, over all its element's atoms, and its marks are the means around their 10% and 90% points. Its count includes its share of the bonds, so a formally empty shell has one too.", "Energies are from the Fermi level, and states are counted down to −12 eV, or −17 for La 5d. A shell may have gaps between its marks, so its centre is a mean and needn't be a level. Weight in a distant band can pull a mark far out, and the centre too.", "Densities of states are of both spins, and are converged to about 5%, except beside narrow peaks and in dips. Those at the Fermi level are averaged over about 0.1 eV, so beside a steep edge they take in its tail.", "The rest of the states lies in shells that aren't named, such as most elements' outer s, or in no orbital, as between the atoms. Most metals' empty p shells aren't projected on, so their neighbours' counts and shares take in part of that weight.", "The d shell of La is wide enough to take in part of the neighbours' states, so its weight in the filled states and at the Fermi level can be too high.", "The f shell of La is empty in the free atom, so its count is mixed in from other states, and its weight in the filled states and at the Fermi level depends much on the projection.", "These states are calculated without spin–orbit coupling, which would split Ir 5d.", "The remaining notes are on the crystal's structure and ground state.", "r²SCAN can give a metal moments that are too large, or that the real one lacks, and can choose the wrong order."], "caution": "The crystal's structure or ground state is in some doubt; see the notes after the results.", "structure": {"cell": {"a": 4.283, "b": 5.894, "c": 8.815}, "sites": [["La", "4i", 0, 0, 0.3037], ["Mn", "2b", 0, 0.5, 0.5], ["Ir", "4g", 0, 0.2505, 0]], "relaxed_in": "r²SCAN", "starting_structure": "a calculated one from the Alexandria database"}, "values": {"filled_shells": {"La 5d": {"electrons_per_atom": 2.3, "centre_eV": -2.56, "lower_mark_eV": -4.6, "upper_mark_eV": -0.3}, "La 4f": {"electrons_per_atom": 0.2, "centre_eV": -2.04, "lower_mark_eV": -3.7, "upper_mark_eV": -0.3}, "Mn 3d": {"electrons_per_atom": 5.5, "centre_eV": -3.08, "lower_mark_eV": -4.3, "upper_mark_eV": -1.2}, "Ir 5d": {"electrons_per_atom": 8.1, "centre_eV": -2.57, "lower_mark_eV": -4.0, "upper_mark_eV": -1.2}}, "states_at_the_fermi_level_per_eV_per_atom": 0.69, "mean_states_per_eV_per_atom_in_ranges_from_the_fermi_level": {"−1.5 to 0 eV": 0.71, "−0.3 to 0 eV": 0.75, "0 to 0.3 eV": 0.65, "0 to 1.5 eV": 0.89}, "shares_at_the_fermi_level_percent": {"La 5d": 46, "Ir 5d": 15, "Mn 3d": 14, "La 4f": 4, "the rest": 21}, "states_at_the_fermi_level_per_eV_per_atom_of_its_element": {"La 5d": 0.79, "La 4f": 0.073, "Mn 3d": 0.47, "Ir 5d": 0.26}}, "ground_state": {"method": "r²SCAN", "program": "our DFT code", "energy_above_hull_meV_per_atom": 4, "magnetic_order": "antiferromagnetic"}, "notes_on_the_results": {"notes": ["Within 1.5 eV of the Fermi level the density of states, per eV and atom and averaged over about 0.1 eV, is highest (1.23) at the upper end of that range. Within 1.5 eV of the Fermi level it is lowest (0.47) at −0.65 eV.", "The remaining notes are on the crystal's structure and ground state.", "In its magnetic order, a distortion strains the crystal by up to 0.6% and shifts atoms by up to 0.02 Å, which is averaged out in the structure that is given."]}, "run_times": {"this_property": ["Our DFT code, r²SCAN single point with density of states (10 atoms, 245 k-points, 1,440-point k-mesh for the density of states, spin-polarised): 2.0 min on 16 vCPUs (AMD EPYC)."]}}